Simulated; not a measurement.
{"formula": "Y6Mg5Bi", "space_group": "Immm", "property": "surface energy and work function", "of": {"face": "(0 0 1)", "terminations": ["Y2Mg, with Mg at 0.10 Å beneath it as cut", "Y2MgBi, with Y2Mg at 2.71 Å beneath it as cut"]}, "method": {"name": "r²SCAN on a slab", "program": "dft", "known_error": "In our r²SCAN tests, work functions were 0.2 eV too low on average and up to 0.7 (37 faces of 16 crystals), and five elements' mean surface energies within 21% of measurement; compounds' are untested."}, "notes": ["The surface stress is rough: in our test on one face of a metal, it went from 0.8 to 1.9 N/m with the mesh and the thickness.", "The cut breaks 14.8 Y–Mg (3.28 to 3.39 Å), 9.8 Y–Y (3.83 Å) and 4.9 Y–Bi (3.31 Å) bonds per nm², for the two new faces together.", "The slab's two sides differ, so its energy and stress are their means, and any pair of numbers is in the order of the terminations.", "The slab is bare and stoichiometric. A learned potential (PET-OMat) chose its cut and starting positions, from which r²SCAN relaxed it, with its middle held. A reconstruction may have been missed, and no other thickness was tried.", "The values leave out spin–orbit coupling."], "values": {"mean_surface_energy_J_per_m2": 0.92, "work_function_eV": [3.63, 3.64], "mean_tensile_surface_stress_averaged_over_directions_N_per_m": 0.6, "outer_atoms_move_out_from_slab_middle_A": [{"Mg": -0.02, "Y": -0.14}, {"Y": -0.09, "Mg": 0.04, "Bi": 0.15}]}, "structure": {"cell": {"a": 5.404, "b": 7.518, "c": 16.225}, "sites": [["Y", "4g", 0, 0.2474, 0], ["Y", "8l", 0, 0.2513, 0.3323], ["Mg", "2b", 0, 0.5, 0.5], ["Mg", "4i", 0, 0, 0.1662], ["Mg", "4j", 0.5, 0, 0.3267], ["Bi", "2c", 0.5, 0.5, 0]], "relaxed_in": "r²SCAN", "starting_structure": "a calculated one from the Alexandria database", "slab": {"atoms": 24, "thickness_A": 16.2, "surface_cell": {"a": 5.4, "b": 7.52, "gamma": 90.0}}}, "ground_state": {"method": "r²SCAN", "program": "dft", "energy_above_hull_meV_per_atom": 36, "magnetic_order": "none"}, "run_times": {"this_property": ["The learned potential PET-OMat, first guess at the structure, which DFT may not use (12 atoms): 12 s on 4 vCPUs (AMD EPYC).", "The learned potential PET-OMat, screening and relaxations of candidate slabs, 3 runs (at most 112 atoms): from 34 s (1 face) to 3.5 min (15 faces) on 16 vCPUs (AMD EPYC), summing to 4.9 min.", "r²SCAN relaxation in a fixed cell, 5 runs (cell with vacuum): from 29 s (24 atoms, 28 k-points, 4 steps) to 76 s (48 atoms, 21 k-points, 6 steps) on 16 vCPUs, summing to 4.4 min.", "r²SCAN single point, 9 runs: from 24 s (12 atoms, 600 k-points) to 1.8 min (48 atoms, 32 k-points, cell with vacuum) on 16 vCPUs, summing to 8.9 min.", "Together these used 4.8 vCPU-hours.", "These runs were for 5 cuts of its faces together."]}}